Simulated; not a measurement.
{"fragment": "BHOCH(CH2N(CH3)2)(CH3)", "formula": "BC5H13NO", "face": "Cu(111)", "about": "Part of a network of reactions for the thermal atomic layer deposition of Cu on itself. The slab was cut from the crystal at rev-vdW-DF2's lattice (a = 3.608 Å), and is 6.2 Å thick, with its lowest 50% of atoms held. In rev-vdW-DF2's tests of this slab with Cl, CO and an adatom, a finer k-mesh than the energies' moved an energy of adsorption by up to 0.02 eV (1.4%), a wider cell (where the site was the same) by 0.03 eV (2.2%), and more held layers by 0.04 eV (3.0%), where the percentages are of those energies' mean size.", "method": "Plane-wave PAW DFT. rev-vdW-DF2 made the structures and vibrations, from starts that learned potentials proposed, and r²SCAN+rVV10, optB88-vdW and RPBE are single points on those structures. optB88-vdW is close kin to rev-vdW-DF2, so their agreement shows little, and RPBE has no dispersion, so it binds large fragments too weakly. A star marks what is adsorbed. Each fragment is alone in its cell on a clean face, where a film that grows is crowded and rough. Energies are electronic, with no zero-point energy unless they say so. The slab is Cu64, with its lowest 32 atoms held, in a cell of 0.90 nm² by 25 Å, with a dipole correction. Its k-mesh is 2×2 shifted for structures and 4×4 shifted for energies, which are extrapolated from a Gaussian smearing of 0.2 eV. Each energy had a search for lower electronic states. rev-vdW-DF2's also tested for a magnet, and the other methods have spin only where it found one. Free molecules and solids were relaxed in rev-vdW-DF2 too, in cells and meshes of their own, and each method has one cutoff for them and the slab. Atoms count as bonded within 1.22 times the sum of their covalent radii plus 0.1 Å, and hollows of different stacking aren't told apart. Wavenumbers are with the slab held still, so by the reduced mass the stretch of a bond to one of its atoms is too low, by up to about half where that atom is much the lighter.", "search": "The learned potential PET-MAD relaxed 112 starts, which were made by docking it at random sites. It then tried 96 changes to the lowest. Another learned potential relaxed 144 more starts. DFT relaxed 5 of the proposed structures.", "known_errors": ["Against 9 binding energies of H, O and small molecules on Ru, Rh and Ir, derived from measurements, the mean absolute error was 0.33 eV (29% of the mean size) in rev-vdW-DF2, 0.49 (43%) in r²SCAN+rVV10, 0.33 (29%) in optB88-vdW and 0.29 (25%) in RPBE. In rev-vdW-DF2, all of them were too strong. RPBE's error is mostly that of NH₃ and two alkanes, which it binds too weakly or not at all. In rev-vdW-DF2, 7 differences between them of over 0.2 eV (0.61 on average) were 25% off, and 100% had the right sign. So rev-vdW-DF2 missed our pass mark (0.2 eV and 25%, with differences under 50% off and 85% right in sign). Trends between faces are barely tested. No measured case had a halogen, a precursor or a large ligand, or was on Mo or a compound.", "A random 75 early fragments were searched again, about three times as hard and from another seed. In rev-vdW-DF2 that found a state over 0.1 eV lower (3% of a mean formation energy) in 6 of them, by at most 0.8 eV. The larger ones among them had had about 50 to 65 starts on PET-MAD, where later ones have 112."], "first_starts_that_became_something_else_on_PET-MAD": {"BOCH(CH2N(CH3)2)(CH3)* + H*": 4, "cyclo[BHN(CH3)2CH2CH(CH3)O]*": 4, "CH3CHCH2N(CH3)CH3* + BHO*": 2, "BH2OCH(CH2N(CH2)(CH3))(CH3)*": 1}, "formation_energy_eV": {"reaction": "BH3(g) + H2O(g) + 5 CH4(g) + NH3(g) → BHOCH(CH2N(CH3)2)(CH3)* + 7.5 H2(g)", "rev-vdW-DF2": 2.24, "r²SCAN+rVV10": 2.42, "optB88-vdW": 2.17, "RPBE": 5.06, "range": "2.89 eV, 97% of their mean size (0.25 eV without RPBE)", "signs": "agree"}, "in_rev-vdW-DF2": {"bonded": "B to 3 Cu; H to 1 Cu", "bonds_to_the_slab_Å": {"B1–Cu(s)": [2.08, 2.13, 2.19], "H2–Cu(s)": [1.71]}, "own_bonds_Å": {"B1–H2": 1.3, "B1–O3": 1.36, "O3–C4": 1.44, "C4–C6": 1.52, "C4–C10": 1.54, "C10–N13": 1.48, "N13–C14": 1.48, "N13–C18": 1.47}, "bader_charge_e": -0.1, "bader_charges_e": {"B1": 1.12, "O3": -1.3, "C4": 0.46, "C6": 0.03, "C10": 0.3, "N13": -0.93, "C14": 0.29, "C18": 0.29}, "work_function_eV": {"clean": 5.02, "with_it": 3.8}, "d_band_centre_of_the_bonded_atoms_when_clean_eV": -2.44, "largest_move_of_a_slab_atom_Å": 0.26, "wavenumbers_cm-1": "51 65 77 103 124 150 179 213 217 225 268 297 318 341 361 407 426 473 491 532 534 824 835 895 908 993 1011 1025 1076 1091 1116 1154 1157 1222 1235 1251 1290 1310 1339 1351 1365 1382 1406 1420 1423 1431 1433 1440 1441 1451 1831 2745 2848 2863 2869 2950 2968 2977 2978 3009 3017 3020 3034", "poses_and_their_eV_above_it_on_the_structures_mesh": [["B to 3 Cu; H to 1 Cu", 0.0], ["B to 3 Cu; H to 1 Cu", 0.02], ["B to 3 Cu; H to 1 Cu", 0.06], ["B to 3 Cu; H to 1 Cu", 0.2]], "structure_Å": "B1 0.00 0.00 1.58; H2 -0.18 -1.27 1.78; O3 0.07 0.58 2.81; C4 0.41 1.96 3.03; H5 0.17 2.53 2.10; C6 -0.46 2.45 4.17; H7 -0.29 1.84 5.08; H8 -1.52 2.38 3.90; H9 -0.24 3.50 4.41; C10 1.92 2.04 3.28; H11 2.12 2.09 4.37; H12 2.38 1.11 2.90; N13 2.61 3.17 2.61; C14 4.04 3.10 2.99; H15 4.47 2.14 2.66; H16 4.15 3.19 4.09; H17 4.59 3.92 2.51; C18 2.07 4.46 3.06; H19 1.03 4.58 2.74; H20 2.66 5.27 2.62; H21 2.13 4.54 4.17; Cu(s) 1.20 0.80 0.00; Cu(s) -0.07 -1.44 0.08; Cu(s) -1.33 0.82 0.04"}, "run_times": ["a search for a fragment's poses with the learned potential PET-MAD (85 atoms): 971 s on 16 vCPUs (AMD EPYC).", "relaxations with a learned potential, and not DFT (85 atoms): 39 s on one shared H100.", "rev-vdW-DF2 relaxation of a slab, 6 runs (64 to 85 atoms): 33 to 416 s each on 16 vCPUs (AMD EPYC, Intel Xeon).", "rev-vdW-DF2 single point on a slab, with a search for lower electronic states, 3 runs (64 to 85 atoms): 22 to 500 s each on 16 vCPUs (AMD EPYC).", "r²SCAN+rVV10 single point on a slab, with a search for lower electronic states, 2 runs (64 to 85 atoms): 210 to 336 s each on 16 vCPUs (AMD EPYC).", "optB88-vdW single point on a slab, with a search for lower electronic states, 2 runs (64 to 85 atoms): 73 to 150 s each on 16 vCPUs (Intel Xeon).", "RPBE single point on a slab, with a search for lower electronic states, 2 runs (64 to 85 atoms): 50 to 63 s each on 16 vCPUs (AMD EPYC).", "rev-vdW-DF2 force constants of an adsorbate by finite differences in the DFT code, 4 runs (85 atoms): 505 to 1,226 s each on 16 vCPUs (AMD EPYC, Intel Xeon)."]}